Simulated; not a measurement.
{"material": "amorphous SiO₂/largely crystalline HfO₂ with an oxide layer of 75% Gd and 25% Zr", "family": "dipole layers between amorphous silica and largely crystalline hafnia", "design": {"dopant": "Zr", "codopant": "Gd", "share": 75}, "added_cations_1e14_per_cm2": {"Gd": 5.44, "Zr": 1.81}, "method": "Learned potentials made this structure. NEP89 quenched the two films, and PET-MAD relaxed them, and then, with every mass set to 25 u, melted the middle of the stack at 5000 K, held it at 3200 K for 4.5 ps, cooled it to 1400 K in 9 ps and then to 100 K, and relaxed it. r²SCAN in VASP at 420 eV (PAW, Γ point, dipole correction) then relaxed it for up to 12 steps, towards 0.12 eV/Å. Atoms tagged 0 stayed where the potentials put them, and those tagged 2 moved as one body. A threshold shift is the vacuum step of a blank, which is the same stack with a layer of HfO₂, less this stack's. The learned potential is poor for open 4f shells, so it melted Y in place of Gd, and only the DFT relaxation tells the two apart. There Gd is trivalent, with its 4f electrons held in the core, so their levels are left out of the gap. Our DFT code has no PAW file of Eu, Gd or Yb with 4f in the core, so VASP calculated these cells. The undoped ones are our DFT code's.", "check_against_measurements": "This method missed its check: for six elements, differences between mean shifts were 0.32 V off, where 0.25 was allowed and predicting no change gives 0.44. That supports a large change's direction, and not its size. The other quantities are unchecked. Measured with Gd alone, in other stacks: about −0.35 V from a cap of unknown dose, though +0.11 V without the gate's silicon overlayer (Caraveo-Frescas et al., Applied Physics Letters, 2012). No measured shift was compared for Zr.", "limits": "There is no silicon channel, gate metal or fixed charge, and the layer was put at the interface by hand. The potentials have no explicit long-range electrostatics. PET-MAD's energies favour large dipoles more than r²SCAN's do, so it probably exaggerates differences between layers. The slab's free faces can set its gap. The melt's height is fixed by an assumed volume for each oxide, which the added thickness mostly repeats.", "note": "This is one small glass. Its step scatters from glass to glass by 0.6 to 1.2 V, depending on the layer, so only the mean of many is a prediction. A state's shares are of its weight inside VASP's PAW spheres, and another division would give other shares.", "zero_of_the_shifts": "The blank only adds HfO₂ to HfO₂, which should shift nothing, yet its vacuum step lies 0.26 ± 0.05 V from that of the stack with no layer, for an unknown cause. So the zero of these shifts is unsure by about that much, and those from the blank were mostly more negative than the measured ones. This layer's mean shift is negative from the blank and positive from the stack with no layer, so the calculation doesn't show which way it moves a threshold.", "threshold_shift_of_all_cells_V": {"mean": -0.244, "standard_error": 0.07, "cells": 128, "mean_from_the_stack_with_no_layer": 0.021}, "r2SCAN": {"vacuum_step_hafnia_less_silica_eV": -1.76, "slab_gap_eV": 4.254, "highest_filled_state_shares": {"O": 0.89, "Si": 0.0, "Hf": 0.02, "Gd": 0.08, "Zr": 0.02}, "lowest_empty_state_shares": {"O": 0.14, "Si": 0.0, "Hf": 0.86, "Gd": 0.0, "Zr": 0.0}, "threshold_shift_V": 0.168, "largest_force_left_eV_per_angstrom": 0.125, "dopants": {"Gd": {"effective_coordination_number": 5.47, "oxygen_bond_angstrom": 2.297, "share_of_its_oxygens_on_Si": 0.43, "share_of_its_oxygens_on_Hf": 0.38}, "Zr": {"effective_coordination_number": 3.88, "oxygen_bond_angstrom": 1.982, "share_of_its_oxygens_on_Si": 0.0, "share_of_its_oxygens_on_Hf": 0.62}}, "Si_O_Si_bridges": 44, "oxygens_on_one_Si": 9, "O_O_bonds": 0}, "structure_from_the_learned_potentials": {"cell_angstrom": [10.5, 10.5, 29.0], "elements": "O O O Si O Si O Si O O O Si Si O Si O Si O O Si O O O Si Si O O O Si Si O Si O Si O Si O Si O Si O O Si O Si O O O O Si O O O O O O O O O O Si O Si O Si O O O O O Si O O O O O Hf O Hf Hf Hf Hf O O O O Hf O O Hf O O Hf O O Hf O O Hf O O O Hf O O O O Hf O Hf Hf O O O Hf O Hf O Hf O Hf O O Hf O O O O O O O O O O Hf Hf O Hf O Hf O O Hf O O Gd Gd O Gd O Zr Gd O Zr Gd O O O O O Gd O O O O", "tags": "000101100101110000010110110111000110101010011011010010101100001101010001111121112211212122222212221121112121221222111212111222212112112122122112111111111111111111111", "positions_angstrom": [[5.747, 2.725, 7.592], [1.735, 3.892, 5.623], [0.318, 4.396, 7.77], [6.259, 3.093, 9.107], [6.294, 5.914, 7.452], [4.841, 3.741, 11.73], [1.652, 3.894, 9.958], [0.259, 4.372, 6.143], [9.318, 0.576, 5.362], [7.886, 5.066, 11.953], [5.131, 6.697, 5.356], [9.761, 9.809, 10.743], [0.589, 4.917, 9.28], [9.62, 4.262, 13.402], [8.843, 1.992, 6.022], [10.344, 5.91, 5.739], [7.461, 5.685, 8.554], [9.013, 8.357, 6.002], [1.593, 8.544, 7.726], [6.742, 9.092, 10.964], [6.5, 4.325, 5.401], [5.61, 8.931, 9.815], [10.006, 10.068, 12.337], [5.953, 2.95, 6.003], [1.497, 8.023, 9.26], [6.807, 7.794, 11.991], [3.918, 0.04, 8.589], [9.815, 4.814, 10.312], [9.755, 5.164, 11.952], [4.227, 8.943, 8.961], [9.634, 3.344, 5.532], [9.035, 6.769, 6.204], [1.346, 0.962, 8.394], [1.709, 3.749, 11.587], [5.41, 2.275, 12.15], [6.416, 5.857, 5.823], [0.4, 8.813, 10.152], [2.049, 9.017, 6.243], [6.691, 1.742, 9.901], [10.226, 0.905, 8.425], [7.347, 6.553, 9.899], [4.352, 7.884, 7.695], [3.193, 3.701, 6.352], [1.171, 6.443, 9.249], [7.805, 6.612, 11.458], [0.735, 9.336, 5.386], [2.986, 8.368, 9.861], [5.454, 4.754, 12.85], [9.304, 1.963, 7.591], [6.688, 1.499, 11.524], [8.743, 6.346, 7.776], [9.842, 10.011, 7.698], [3.011, 4.534, 14.756], [4.4, 3.028, 5.438], [8.269, 9.22, 10.415], [3.531, 5.275, 6.832], [5.237, 3.897, 10.129], [3.269, 3.811, 11.941], [7.236, 1.981, 5.687], [2.794, 10.474, 6.351], [9.833, 9.723, 6.098], [7.792, 6.409, 5.248], [0.793, 5.47, 18.234], [7.989, 2.095, 12.243], [3.943, 6.858, 6.459], [9.822, 0.762, 9.986], [7.516, 4.09, 8.871], [9.396, 6.849, 11.955], [2.828, 7.73, 5.645], [3.059, 2.506, 7.474], [2.815, 0.906, 7.703], [6.427, 10.416, 11.849], [5.394, 0.174, 19.623], [4.099, 2.574, 17.823], [1.682, 7.192, 14.39], [2.27, 8.475, 20.149], [0.441, 5.587, 23.321], [6.881, 10.056, 15.599], [8.998, 3.773, 17.97], [1.049, 0.499, 16.601], [2.192, 8.251, 22.217], [7.44, 5.588, 23.321], [7.525, 10.398, 18.241], [0.514, 3.85, 18.437], [7.442, 6.84, 21.738], [8.16, 2.184, 14.957], [9.19, 8.251, 22.22], [5.692, 2.698, 19.971], [7.439, 4.116, 21.934], [5.688, 3.0, 22.223], [0.44, 9.366, 21.934], [9.189, 4.44, 23.749], [7.442, 0.335, 23.327], [7.438, 1.589, 21.746], [4.119, 7.81, 17.976], [0.441, 0.334, 23.328], [5.695, 9.688, 23.749], [2.19, 4.438, 23.751], [3.609, 2.912, 15.773], [9.902, 0.146, 15.315], [7.443, 9.368, 21.93], [5.856, 7.9, 20.001], [7.623, 6.815, 19.568], [7.242, 7.645, 17.762], [5.685, 1.632, 23.7], [10.154, 0.095, 19.685], [2.189, 6.88, 23.689], [0.42, 8.852, 19.457], [5.69, 6.883, 23.691], [3.939, 5.587, 23.319], [5.632, 3.948, 18.17], [3.937, 4.114, 21.931], [9.188, 9.686, 23.752], [9.192, 1.63, 23.7], [0.477, 1.889, 19.519], [9.146, 8.009, 20.068], [5.778, 9.167, 18.261], [2.188, 1.628, 23.702], [8.24, 0.845, 16.36], [5.688, 4.442, 23.745], [3.748, 1.48, 19.454], [1.837, 6.051, 19.293], [7.306, 2.474, 17.804], [2.188, 2.997, 22.226], [0.44, 6.839, 21.736], [3.941, 6.84, 21.736], [2.193, 9.685, 23.747], [4.71, 5.265, 19.215], [9.193, 6.881, 23.693], [9.021, 2.687, 19.962], [4.516, 10.195, 17.068], [0.44, 1.587, 21.744], [2.265, 2.682, 20.18], [4.5, 1.501, 14.791], [9.188, 2.999, 22.225], [3.637, 6.843, 19.618], [3.937, 1.588, 21.744], [5.693, 8.251, 22.217], [7.415, 4.966, 18.674], [3.943, 0.335, 23.327], [3.945, 9.367, 21.933], [9.89, 1.711, 17.533], [7.242, 1.356, 19.601], [0.44, 4.114, 21.934], [9.694, 5.959, 18.332], [9.804, 1.695, 13.303], [0.245, 8.775, 14.065], [9.55, 7.403, 15.196], [7.455, 4.014, 13.925], [1.759, 2.197, 15.882], [8.279, 6.509, 16.265], [4.754, 5.94, 14.573], [8.974, 4.58, 16.149], [4.97, 10.08, 15.183], [0.928, 5.236, 14.674], [0.986, 5.142, 12.2], [1.382, 5.865, 16.78], [2.016, 0.806, 18.51], [4.422, 8.099, 15.038], [6.952, 6.008, 14.91], [2.504, 7.951, 16.333], [0.819, 8.977, 17.54], [5.213, 4.334, 16.232], [0.983, 2.493, 12.253], [1.962, 9.822, 15.261]]}, "structure_after_r2SCAN": {"cell_angstrom": [10.5, 10.5, 29.0], "elements": "O O O Si O Si O Si O O O Si Si O Si O Si O O Si O O O Si Si O O O Si Si O Si O Si O Si O Si O Si O O Si O Si O O O O Si O O O O O O O O O O Si O Si O Si O O O O O Si O O O O O Hf O Hf Hf Hf Hf O O O O Hf O O Hf O O Hf O O Hf O O Hf O O O Hf O O O O Hf O Hf Hf O O O Hf O Hf O Hf O Hf O O Hf O O O O O O O O O O Hf Hf O Hf O Hf O O Hf O O Gd Gd O Gd O Zr Gd O Zr Gd O O O O O Gd O O O O", "tags": "000101100101110000010110110111000110101010011011010010101100001101010001111121112211212122222212221121112121221222111212111222212112112122122112111111111111111111111", "positions_angstrom": [[5.747, 2.725, 7.592], [1.735, 3.892, 5.623], [0.318, 4.396, 7.77], [6.255, 3.092, 9.076], [6.294, 5.914, 7.452], [4.784, 3.782, 11.598], [1.646, 3.881, 9.918], [0.259, 4.372, 6.143], [9.318, 0.576, 5.362], [7.799, 5.011, 11.853], [5.131, 6.697, 5.356], [9.698, 9.804, 10.681], [0.584, 4.914, 9.265], [9.485, 4.081, 13.265], [8.843, 1.992, 6.022], [10.344, 5.91, 5.739], [7.461, 5.685, 8.554], [9.013, 8.357, 6.002], [1.593, 8.544, 7.726], [6.691, 9.099, 10.955], [6.5, 4.325, 5.401], [5.555, 8.897, 9.833], [9.918, 10.008, 12.267], [5.953, 2.95, 6.003], [1.465, 8.018, 9.252], [6.819, 7.817, 11.993], [3.918, 0.04, 8.589], [9.771, 4.793, 10.237], [9.671, 5.038, 11.882], [4.194, 8.938, 8.959], [9.634, 3.344, 5.532], [9.035, 6.769, 6.204], [1.346, 0.962, 8.394], [1.67, 3.63, 11.532], [5.644, 2.5, 12.189], [6.416, 5.857, 5.823], [0.324, 8.78, 10.108], [2.049, 9.017, 6.243], [6.646, 1.73, 9.866], [10.226, 0.905, 8.425], [7.315, 6.576, 9.883], [4.352, 7.884, 7.695], [3.193, 3.701, 6.352], [1.161, 6.436, 9.251], [7.75, 6.584, 11.448], [0.735, 9.336, 5.386], [2.945, 8.374, 9.863], [5.272, 4.969, 12.564], [9.304, 1.963, 7.591], [6.727, 1.491, 11.476], [8.743, 6.346, 7.776], [9.842, 10.011, 7.698], [2.776, 4.378, 14.598], [4.4, 3.028, 5.438], [8.189, 9.269, 10.354], [3.531, 5.275, 6.832], [5.148, 3.868, 10.008], [3.239, 3.564, 11.868], [7.236, 1.981, 5.687], [2.794, 10.474, 6.351], [9.833, 9.723, 6.098], [7.792, 6.409, 5.248], [0.698, 5.214, 18.129], [8.095, 1.959, 12.108], [3.943, 6.858, 6.459], [9.806, 0.764, 9.967], [7.516, 4.09, 8.871], [9.349, 6.753, 11.976], [2.828, 7.73, 5.645], [3.059, 2.506, 7.474], [2.815, 0.906, 7.703], [6.312, 10.44, 11.816], [5.16, 0.025, 19.251], [3.853, 2.45, 17.511], [1.592, 7.003, 14.238], [2.016, 8.189, 19.772], [0.209, 5.396, 22.966], [6.59, 9.876, 15.496], [8.855, 3.587, 17.696], [0.804, 0.328, 16.34], [1.96, 8.06, 21.862], [7.208, 5.397, 22.966], [7.341, 10.225, 18.014], [0.379, 3.587, 18.114], [7.209, 6.649, 21.383], [7.95, 2.008, 14.817], [8.958, 8.06, 21.865], [5.454, 2.535, 19.639], [7.206, 3.925, 21.579], [5.455, 2.809, 21.869], [0.207, 9.175, 21.579], [8.957, 4.249, 23.394], [7.21, 0.144, 22.972], [7.206, 1.398, 21.391], [4.009, 7.562, 17.664], [0.208, 0.143, 22.973], [5.463, 9.497, 23.394], [1.958, 4.247, 23.396], [3.334, 2.719, 15.49], [9.641, -0.109, 15.162], [7.211, 9.178, 21.575], [5.636, 7.776, 19.686], [7.34, 6.63, 19.253], [7.064, 7.523, 17.489], [5.453, 1.441, 23.345], [9.957, -0.096, 19.356], [1.956, 6.689, 23.334], [0.146, 8.645, 19.155], [5.458, 6.692, 23.336], [3.707, 5.396, 22.965], [5.478, 3.735, 17.8], [3.705, 3.923, 21.576], [8.956, 9.495, 23.397], [8.96, 1.439, 23.345], [0.269, 1.694, 19.214], [8.857, 7.838, 19.738], [5.57, 9.019, 17.903], [1.955, 1.437, 23.347], [8.029, 0.637, 16.16], [5.455, 4.251, 23.391], [3.527, 1.323, 19.119], [1.812, 5.577, 19.221], [7.108, 2.308, 17.548], [1.956, 2.806, 21.871], [0.208, 6.648, 21.381], [3.708, 6.649, 21.381], [1.96, 9.494, 23.392], [4.741, 5.155, 18.892], [8.96, 6.69, 23.338], [8.816, 2.524, 19.662], [4.186, 9.97, 16.76], [0.208, 1.396, 21.389], [2.048, 2.482, 19.858], [4.2, 1.346, 14.456], [8.956, 2.808, 21.87], [3.501, 6.605, 19.31], [3.705, 1.398, 21.389], [5.461, 8.06, 21.862], [7.251, 4.876, 18.124], [3.71, 0.144, 22.972], [3.713, 9.176, 21.578], [9.673, 1.542, 17.268], [6.998, 1.187, 19.304], [0.208, 3.923, 21.579], [9.597, 5.675, 18.271], [9.84, 1.597, 13.305], [0.064, 8.521, 13.84], [9.453, 7.058, 15.008], [7.239, 3.824, 13.742], [1.443, 2.024, 15.512], [8.072, 6.289, 16.076], [4.479, 5.844, 14.377], [8.91, 4.418, 15.904], [4.728, 9.956, 14.871], [0.664, 5.104, 14.643], [0.904, 4.994, 12.159], [1.272, 5.787, 16.727], [1.816, 0.645, 18.184], [4.216, 8.031, 14.691], [6.737, 5.847, 14.759], [2.347, 7.878, 16.143], [0.565, 8.837, 17.263], [5.079, 4.027, 15.865], [0.957, 2.344, 12.12], [1.722, 9.703, 14.991]]}, "run_times": ["melt and quench of 2 cells with the learned potential PET-MAD, 64 runs (165 atoms): 2,067 to 12,737 s each on 4 vCPUs (AMD EPYC, Intel Xeon).", "r²SCAN relaxation in VASP, 128 runs (165 atoms): 1,001 to 4,158 s each on 16 vCPUs (AMD EPYC, Intel Xeon).", "HSE06 single point in VASP, 4 runs (165 atoms): 1,374 to 1,859 s each on 16 vCPUs (AMD EPYC, Intel Xeon)."]}